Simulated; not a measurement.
{"formula": "Li4TaNb3O12", "space_group": "R3", "property": "surface energy and band edges", "of": {"face": "(1 0 -1 1)", "terminations": ["LiO, with NbO2 at 0.63 Å, LiO at 1.10 Å, NbO2 at 1.73 Å, LiO at 2.20 Å and TaO2 at 2.83 Å beneath it as cut", "NbO2, with LiO at 0.63 Å and TaO2 at 1.10 Å beneath it as cut"]}, "method": {"name": "r²SCAN on a slab", "program": "dft"}, "notes": ["The cut breaks 14.6 Li–O (2.04 to 2.26 Å), 8.3 Nb–O (1.88 to 2.12 Å) and 2.1 Ta–O (2.11 Å) bonds per nm², for the two new faces together.", "The slab's two sides differ, so its energy and stress are their means, and any pair of numbers is in the order of the terminations.", "The slab is bare and stoichiometric. A learned potential (PET-OMat) chose its cut.", "The values leave out spin–orbit coupling.", "The remaining notes are on the crystal's structure and ground state.", "In a wide-gap oxide of Ti, V, Nb, Ta, Mo or W, the gap in r²SCAN is typically 0 to 15% below the measured edge of absorption, by our tests."], "caution": "Some of these results are doubtful; see the notes after them.", "values": {"mean_surface_energy_J_per_m2": null, "ionisation_energy_eV": null, "electron_affinity_eV": null}, "structure": {"cell": {"a": 5.137, "c": 27.725}, "sites": [["Li", "3a", 0, 0, 0], ["Li", "3a", 0, 0, 0.248], ["Li", "3a", 0, 0, 0.4984], ["Li", "3a", 0, 0, 0.7486], ["Ta", "3a", 0, 0, 0.3573], ["Nb", "3a", 0, 0, 0.1076], ["Nb", "3a", 0, 0, 0.6077], ["Nb", "3a", 0, 0, 0.8577], ["O", "9b", 0.0099, 0.3783, 0.4732], ["O", "9b", 0.0105, 0.6318, 0.723], ["O", "9b", 0.0101, 0.6316, 0.2232], ["O", "9b", 0.0108, 0.3799, 0.9732]], "relaxed_in": "r²SCAN", "starting_structure": "an ordered model of a disordered alloy, made by putting other elements into a structure from the Materials Project or the Crystallography Open Database and relaxing it with the learned potential PET-OMat", "slab": {"atoms": 100, "thickness_A": 22.0, "surface_cell": {"a": 5.14, "b": 9.71, "gamma": 105.3}}}, "ground_state": {"method": "r²SCAN", "program": "dft", "energy_above_hull_meV_per_atom": 1, "magnetic_order": "none"}, "notes_on_the_results": {"notes": ["As cut, the slab has an electric field inside, from a polar cut or from charge that passes between its sides, and it wasn't relaxed. Another termination of this face needn't have one. Such a field tilts a slab's levels, and makes its energy depend on its thickness. So its figures are unreliable, and none is given as a value."], "on_the_method": {"known_error": "None applies, since it gives no value."}}, "run_times": {"this_property": ["The learned potential PET-OMat, first guess at the structure, which DFT may not use (20 atoms): 8 s on 4 vCPUs (AMD EPYC).", "The learned potential PET-OMat, screening and relaxations of candidate slabs, 7 runs: from 10 s (at most 128 atoms) to 15 min (at most 128 atoms, 14 faces) on 16 vCPUs, summing to 38 min.", "r²SCAN single point, 28 runs: from 15 s (40 atoms, 36 k-points) to 9.5 min (200 atoms, 36 k-points, cell with vacuum) on 16 vCPUs (AMD EPYC), summing to 57 min.", "r²SCAN single point, 5 runs (20 atoms): from 17 s (56 k-points) to 29 s (90 k-points) on 4 vCPUs (AMD EPYC), summing to 1.8 min.", "r²SCAN relaxation in a fixed cell, 8 runs (4 k-points, cell with vacuum): from 56 s (100 atoms, 9 steps) to 9.3 min (220 atoms, 21 steps) on 16 vCPUs (AMD EPYC), summing to 24 min.", "r²SCAN single point with band energies, 4 runs (cell with vacuum): from 3.5 min (140 atoms, 9 k-points, bands at 17 k-points) to 5.7 min (220 atoms, 4 k-points, bands at 14 k-points) on 16 vCPUs (AMD EPYC), summing to 17 min.", "r²SCAN single point with band energies (20 atoms, 32 k-points, bands at 1 k-point): 7 s on 4 vCPUs (AMD EPYC).", "HSE06 single point with band energies (20 atoms, 32 k-points, bands at 6 k-points): 30 s on 16 vCPUs (AMD EPYC).", "HSE06 single point, 4 runs (cell with vacuum): from 22 min (100 atoms, 4 k-points) to 77 min (140 atoms, 3 k-points) on 32 vCPUs, summing to 3.2 h.", "Together these used 140 vCPU-hours.", "These runs were for 8 cuts of its faces together."]}}